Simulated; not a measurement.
{"formula": "Pd4PtIn", "space_group": "Cmmm", "property": "optical response and colour of a metal", "method": {"name": "r²SCAN", "program": "dft", "known_error": "In our tests on 21 metals, its reflectance near 633 nm missed the measured one by 4 percentage points in the median, but by 19 to 28 in copper, TiN and AuAl₂, and in an earlier test by 38 in VN."}, "notes": ["The spectrum is that of independent particles, without local fields or spin–orbit coupling. The free electrons' damping isn't calculated, but taken as 0.1 eV. The transitions between bands are smeared by 0.1 eV, and their lifetimes, which would smooth peaks and dips, are left out.", "A reflectance is a flat surface's at normal incidence, and the colour is that of its mirror reflection in daylight. They and ε are means over polarisations. The film is free-standing and has that mean ε, and the sunlight is AM1.5G. The sphere is far smaller than the wavelength, and a value for a range is a mean over photon energy.", "The lowest plasmon is taken as the first energy at which ε₁ rises through zero with an ε₂ under 2, or under 5 if that zero is sharp. The strongest peak of energy loss can lie far higher. Over 8 eV ε₁ often grazes zero, so the plasmon can be many eV wide, and another zero could have counted. Its energy hasn't been tested against measurement."], "structure": {"cell": {"a": 4.016, "b": 11.514, "c": 4.064}, "sites": [["Pd", "4i", 0, 0.3315, 0], ["Pd", "4j", 0, 0.1669, 0.5], ["Pt", "2a", 0, 0, 0], ["In", "2c", 0.5, 0, 0.5]], "relaxed_in": "r²SCAN", "starting_structure": "a calculated one from the Alexandria database"}, "values": {"unscreened_plasma_energy_of_free_electrons_eV": 4.74, "least_unscreened_plasma_energy_over_polarisations_eV": 4.18, "polarisation_of_plasmon_and_onset": "along a", "lowest_plasmon_eV": 21.72, "interband_onset_eV": null, "reflectance_percent": {"450 nm": 58, "550 nm": 63, "633 nm": 67, "650 nm": 67}, "permittivity_at_633_nm": {"ε1": -11, "ε2": 18}, "interband_ε2": {"0.5 eV": 81, "0.75 eV": 57, "1 eV": 49, "1.25 eV": 40, "1.5 eV": 31, "2 eV": 18, "3 eV": 11, "5 eV": 5.6}, "plasmonic_quality_−ε1/ε2_at_633_nm": 0.62, "colour_CIELAB": {"L*": 83, "a*": 1, "b*": 4, "C*": 4}, "sunlight_absorbed_by_an_opaque_piece_percent": 32, "daylight_through_a_10_nm_film_percent": 25, "width_of_hyperbolic_range_eV": 0.0, "absorption_of_a_small_sphere_in_water_um2_per_um3": {"400 to 700 nm": 18, "700 to 1350 nm": 3.6}, "mean_interband_ε2_from_800_to_2500_nm": 49}, "ground_state": {"method": "r²SCAN", "program": "dft", "energy_above_hull_meV_per_atom": 23, "magnetic_order": "none"}, "notes_on_the_results": {"notes": ["The free electrons' plasma energy is 4.74 eV (5.4 along a, 4.6 along b and 4.2 along c). The plasmon is given for light polarised along a, where the crystal conducts best. That polarisation's ε₁ first rises through zero at 7.38 eV, but with an ε₂ of 3.1 that is too damped to count as a plasmon. With such a loss a zero counts only if its width is under a fifth of its energy, and this one's width is 5.01 eV. The lowest zero that is sharp, or has little loss, is the plasmon at 21.72 eV.", "For light polarised along a, the ε₂ of the transitions between bands is already over 1 at 0.3 eV, the lowest energy that is looked at, so no onset is given. A clear window, in which it stays under 1 just above the plasmon, is looked for only where the plasmon lies under 5 eV.", "At 633 nm, depending on the polarisation, it reflects 64% along a, 69% along b and 67% along c, a contrast of 5 points.", "The absorption of a small sphere of it in water has no strong, clear peak between 0.5 and 5 eV, but rises to 77 μm² per μm³ by 5 eV. The sphere's plasmon needs ε₁ near −3.5 and a small ε₂.", "From 6.43 eV to 7.37 eV, ε₁ is negative for one polarisation and positive for another. But to count as hyperbolic it has to be larger in size than ε₂ in both, and no such range is 0.05 eV wide. Within that stretch it comes nearest at 7.11 eV, where ε is −0.34 + 3.3i along a, 0.34 + 3.4i along b and −0.01 + 3.2i along c."]}, "run_times": {"this_property": ["r²SCAN single point with independent-particle optics (6 atoms, 648 k-points, 324-point k-mesh for the optics, 107 bands, k·p interpolation between the k-points): 92 s on 4 vCPUs (AMD EPYC)."]}}